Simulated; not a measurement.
{"formula": "Y3Ni2In3", "space_group": "P-62m", "property": "optical response and colour of a metal", "method": {"name": "r²SCAN", "program": "dft", "known_error": "In our tests on 21 metals, its reflectance near 633 nm missed the measured one by 4 percentage points in the median, but by 19 to 28 in copper, TiN and AuAl₂, and in an earlier test by 38 in VN."}, "notes": ["The spectrum is that of independent particles, without local fields or spin–orbit coupling. The free electrons' damping isn't calculated, but taken as 0.1 eV. The transitions between bands are smeared by 0.1 eV, and their lifetimes, which would smooth peaks and dips, are left out.", "A reflectance is a flat surface's at normal incidence, and the colour is that of its mirror reflection in daylight. They and ε are means over polarisations. The film is free-standing and has that mean ε, and the sunlight is AM1.5G. The sphere is far smaller than the wavelength, and a value for a range is a mean over photon energy. The dip is the lowest clear local minimum from 390 to 750 nm, and its place is only rough.", "The lowest plasmon is taken as the first energy at which ε₁ rises through zero with an ε₂ under 2, or under 5 if that zero is sharp. The strongest peak of energy loss can lie far higher. Over 8 eV ε₁ often grazes zero, so the plasmon can be many eV wide, and another zero could have counted. Its energy hasn't been tested against measurement."], "structure": {"cell": {"a": 7.466, "c": 3.646}, "sites": [["Y", "3f", 0.4199, 0, 0], ["Ni", "2d", "1/3", "2/3", 0.5], ["In", "3g", 0.7617, 0, 0.5]], "relaxed_in": "r²SCAN", "starting_structure": "a calculated one from the Alexandria database"}, "values": {"unscreened_plasma_energy_of_free_electrons_eV": 3.74, "least_unscreened_plasma_energy_over_polarisations_eV": 2.89, "polarisation_of_plasmon_and_onset": "along c", "lowest_plasmon_eV": 13.24, "interband_onset_eV": null, "reflectance_percent": {"450 nm": 48, "550 nm": 53, "633 nm": 55, "650 nm": 57}, "permittivity_at_633_nm": {"ε1": -3.1, "ε2": 16}, "dip_in_reflectance": {"wavelength_nm": 390, "reflectance_percent": 45}, "interband_ε2": {"0.5 eV": 61, "0.75 eV": 38, "1 eV": 39, "1.25 eV": 27, "1.5 eV": 24, "2 eV": 16, "3 eV": 12, "5 eV": 6.5}, "plasmonic_quality_−ε1/ε2_at_633_nm": 0.19, "colour_CIELAB": {"L*": 78, "a*": 0, "b*": 5, "C*": 5}, "sunlight_absorbed_by_an_opaque_piece_percent": 40, "daylight_through_a_10_nm_film_percent": 28, "width_of_hyperbolic_range_eV": 0.0, "absorption_of_a_small_sphere_in_water_um2_per_um3": {"400 to 700 nm": 19, "700 to 1350 nm": 5.3}, "mean_interband_ε2_from_800_to_2500_nm": 35}, "ground_state": {"method": "r²SCAN", "program": "dft", "energy_above_hull_meV_per_atom": 48, "magnetic_order": "none"}, "notes_on_the_results": {"notes": ["The free electrons' plasma energy is 3.74 eV (2.9 across c and 5.0 along c). The plasmon is given for light polarised along c, where the crystal conducts best. That polarisation's ε₁ first rises through zero at 2.51 eV, but with an ε₂ of 11 that is too damped to count as a plasmon. The lowest zero that is sharp, or has little loss, is the plasmon at 13.24 eV.", "For light polarised along c, the ε₂ of the transitions between bands is already over 1 at 0.3 eV, the lowest energy that is looked at, so no onset is given. A clear window, in which it stays under 1 just above the plasmon, is looked for only where the plasmon lies under 5 eV.", "The absorption of a small sphere of it in water has no strong, clear peak between 0.5 and 5 eV, but rises to 82 μm² per μm³ by 5 eV. The sphere's plasmon needs ε₁ near −3.5 and a small ε₂.", "From 2.52 eV to 3.39 eV, ε₁ is negative for one polarisation and positive for another, and that is the widest of several such stretches. But to count as hyperbolic it has to be larger in size than ε₂ in both, and no such range is 0.05 eV wide. Within that stretch it comes nearest at 2.96 eV, where ε is −2.2 + 13i across c and 1.6 + 11i along c."]}, "run_times": {"this_property": ["r²SCAN single point with independent-particle optics (8 atoms, 432 k-points, 76 empty bands, k·p interpolation between the k-points): 35 min on 4 vCPUs (AMD EPYC)."]}}